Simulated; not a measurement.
{"formula": "Mg2PdSn2", "space_group": "C2/m", "property": "Bader charges", "method": {"name": "r²SCAN, with Bader's analysis of the density", "program": "our DFT code", "known_error": "In our tests on over 100 crystals, our DFT code's and VASP's mean charges of an element differed by 0.01 e in the median, and by about 0.3 e at most, in perchlorates, where our DFT code's match a calculation with all the electrons."}, "notes": ["Sites are numbered by element in the order of the structure's list, and are given only where an element's atoms differ by 0.05 e or more.", "A Bader charge is not an oxidation state: in a salt it's usually smaller, and in an alloy it also counts how the atoms share the space.", "Our own script averages the atoms' charges, and gives any maximum of the density on a bond between two like atoms of a non-metal or metalloid to those atoms.", "Electrons between the atoms, as in an electride, count as an atom's unless the density has a maximum there.", "The values leave out spin–orbit coupling.", "The remaining notes are on the crystal's structure and ground state.", "r²SCAN puts grey tin, the reference for Sn, about 0.1 eV per atom too far below white tin, the metal (against the real difference in Mehl et al., arXiv:2010.07168). So a metal's formation energy can be about 0.1 eV too high for each Sn atom, as our fit to measured intermetallics also finds, with a wide scatter. That changes its energy above the hull only where elemental Sn is a competing phase."], "caution": "The crystal's structure or ground state is in some doubt; see the notes after the results.", "values": {"mean_charges_e": {"Mg": 1.55, "Pd": -1.7, "Sn": -0.7}, "charges_of_unlike_sites_e": {"Sn1": -0.12, "Sn2": -1.27}, "mean_basin_volumes_Å3": {"Mg": 7.4, "Pd": 29.1, "Sn": 33.2}}, "structure": {"cell": {"a": 9.77, "b": 4.196, "c": 11.406, "beta": 109.35}, "sites": [["Mg", "4i", -0.0241, 0, 0.3047], ["Mg", "4i", 0.185, 0, 0.1464], ["Pd", "4i", 0.3071, 0, 0.6828], ["Sn", "4i", 0.3401, 0, 0.449], ["Sn", "4i", 0.4559, 0, 0.1067]], "relaxed_in": "r²SCAN", "starting_structure": "a guess, made by putting other elements into a known structure and scaling its cell"}, "ground_state": {"method": "r²SCAN", "program": "our DFT code", "energy_above_hull_meV_per_atom": 71, "magnetic_order": "none"}, "notes_on_the_results": {"notes": ["The remaining notes are on the crystal's structure and ground state.", "The crystal's relaxation moved far from the starting structure.", "Another structure of this formula, one built by analogy with a form of Li₂PdSn₂, in space group I4_1/amd, lies 51 meV per atom below the crystal."]}, "run_times": {"this_property": ["Our DFT code, r²SCAN single point with Bader charges (10 atoms, 432 k-points): 27 s on 16 vCPUs (Intel Xeon)."]}}